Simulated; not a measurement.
{"formula": "BaSrCoO4", "space_group": "P2_1/m", "property": "electronic permittivity and Born charges", "method": {"name": "HSE06 perturbation theory, with the ions held, on the structure from r²SCAN+U (U = 2.3 eV on Co), in its magnetic order and averaged over that order's domains", "program": "dft", "known_error": "In our tests of HSE06 on 15 magnetic insulators, beside four in which it gave no value or didn't finish, the electronic permittivity was typically 6% from the measured one, and no crystal's mean error was much over 10%, except in two compounds of Eu, whose values were 20 and 51% too high."}, "notes": ["The indices and the reflectance, at normal incidence, hold well below the gap and above the vibrations, and the polarisability is by Clausius and Mossotti's relation. A single permittivity is a mean over directions, and the single index and the reflectance follow from the mean electronic permittivity. The principal indices are listed lowest first, and the birefringence is their spread.", "Tensors have x along a and y in the plane of a and b, and a Born tensor is that of the atom at its site's listed position, with a row for each direction of the field. An element's sites are numbered in the structure's order.", "The remaining notes are on the crystal's structure and ground state.", "In our tests on oxides, the gap in r²SCAN with a U missed measured ones by 0.5 eV on average, and was about as often too wide as too narrow.", "r²SCAN+U can choose the wrong magnetic order, or give one to a crystal that really has none."], "caution": "Some of these results are doubtful; see the notes after them.", "values": {"electronic_permittivity": 3.69, "refractive_index": 1.92, "principal_refractive_indices": [1.891, 1.931, 1.941], "birefringence": 0.049, "reflectance_below_the_gap": 0.099, "electronic_polarisability_Å3_per_formula_unit": 13.2, "electronic_permittivity_tensor": [[3.73, 0, 0.01], [0, 3.58, 0], [0.01, 0, 3.76]], "born_charges_e": [{"site": "Ba", "mean": 2.9, "tensor": [[2.48, 0, 0.24], [0, 2.53, 0], [-0.11, 0, 3.69]]}, {"site": "Sr", "mean": 2.28, "tensor": [[2.75, 0, -0.49], [0, 2.3, 0], [-0.05, 0, 1.8]]}, {"site": "Co", "mean": 2.2, "tensor": [[2.38, 0, 0.07], [0, 2.13, 0], [0.18, 0, 2.09]]}, {"site": "O1", "mean": -1.76, "tensor": [[-1.45, 0, -0.46], [0, -1.22, 0], [-0.7, 0, -2.61]]}, {"site": "O2", "mean": -1.92, "tensor": [[-2.58, 0, 0.71], [0, -1.28, 0], [0.96, 0, -1.91]]}, {"site": "O3", "mean": -1.85, "tensor": [[-1.79, 0.26, -0.03], [0.29, -2.23, 0.04], [-0.14, 0.08, -1.53]]}]}, "structure": {"cell": {"a": 5.803, "b": 5.835, "c": 7.318, "beta": 108.9}, "sites": [["Ba", "2e", 0.2086, 0.25, 0.428], ["Sr", "2e", 0.2988, 0.25, 0.961], ["Co", "2e", 0.7378, 0.25, 0.8078], ["O", "2e", 0.9116, 0.25, 0.0573], ["O", "2e", 0.9333, 0.25, 0.6614], ["O", "4f", 0.4695, 0.5119, 0.2428]], "relaxed_in": "r²SCAN+U (U = 2.3 eV on Co)", "starting_structure": "a calculated one from the Alexandria database"}, "ground_state": {"method": "r²SCAN+U", "program": "dft", "energy_above_hull_meV_per_atom": 50, "magnetic_order": "antiferromagnetic"}, "notes_on_the_results": {"notes": ["The structure's stability wasn't tested in HSE06. In r²SCAN+U a vibration at Γ is imaginary, at 48i cm⁻¹."]}, "run_times": {"this_property": ["HSE06 single point (28 atoms, 12 k-points, spin-polarised): 86 s on 16 vCPUs (Intel Xeon).", "HSE06 DFPT permittivity and Born charges with their ground state (28 atoms, 12 k-points, further k-points of its own for the field's response, spin-polarised): 22 min on 32 vCPUs (Intel Xeon).", "Together these used 12 vCPU-hours."]}}